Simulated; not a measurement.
{"material": "amorphous SiO₂/largely crystalline HfO₂ with an oxide layer of 75% Al and 25% Li", "family": "dipole layers between amorphous silica and largely crystalline hafnia", "design": {"dopant": "Al", "codopant": "Li", "share": 25}, "added_cations_1e14_per_cm2": {"Al": 5.44, "Li": 1.81}, "method": "Learned potentials made this structure. NEP89 quenched the two films, and PET-MAD relaxed them, and then, with every mass set to 25 u, melted the middle of the stack at 5000 K, held it at 3200 K for 4.5 ps, cooled it to 1400 K in 9 ps and then to 100 K, and relaxed it. r²SCAN at 500 eV (PAW, Γ point, dipole correction) then relaxed it for up to 12 steps, towards 0.12 eV/Å. Atoms tagged 0 stayed where the potentials put them, and those tagged 2 moved as one body. The undoped stacks' and crystalline oxides' values were calculated beforehand in the DFT code, with the same PAW files. A threshold shift is the vacuum step of a blank, which is the same stack with a layer of HfO₂, less this stack's.", "check_against_measurements": "This method missed its check: for six elements, differences between mean shifts were 0.32 V off, where 0.25 was allowed and predicting no change gives 0.44. That supports a large change's direction, and not its size. The other quantities are unchecked. Measured with Al alone, in other stacks: +40 mV for each 10¹⁴/cm² (Suarez-Segovia et al., IEEE Electron Device Letters), and +0.12 V for 0.56 nm of its oxide (Zheng et al., IEEE Transactions on Electron Devices, 2022). No measured shift was compared for Li.", "limits": "There is no silicon channel, gate metal or fixed charge, and the layer was put at the interface by hand. The potentials have no explicit long-range electrostatics. PET-MAD's energies favour large dipoles more than r²SCAN's do, so it probably exaggerates differences between layers. The slab's free faces can set its gap. The melt's height is fixed by an assumed volume for each oxide, which the added thickness mostly repeats.", "note": "This is one small glass. Its step scatters from glass to glass by 0.6 to 1.2 V, depending on the layer, so only the mean of many is a prediction. A state's shares are as the DFT code divides it among the atoms, and another division would give other shares.", "zero_of_the_shifts": "The blank only adds HfO₂ to HfO₂, which should shift nothing, yet its vacuum step lies 0.26 ± 0.05 V from that of the stack with no layer, for an unknown cause. So the zero of these shifts is unsure by about that much, and those from the blank were mostly more negative than the measured ones.", "threshold_shift_of_all_cells_V": {"mean": -0.305, "standard_error": 0.081, "cells": 128, "mean_from_the_stack_with_no_layer": -0.041}, "r2SCAN": {"vacuum_step_hafnia_less_silica_eV": -2.305, "slab_gap_eV": 3.626, "highest_filled_state_shares": {"O": 0.94, "Si": 0.03, "Hf": 0.02, "Al": 0.0, "Li": 0.0}, "lowest_empty_state_shares": {"O": 0.4, "Si": 0.0, "Hf": 0.6, "Al": 0.0, "Li": 0.0}, "threshold_shift_V": 1.509, "largest_force_left_eV_per_angstrom": 0.049, "dopants": {"Al": {"effective_coordination_number": 4.25, "oxygen_bond_angstrom": 1.816, "share_of_its_oxygens_on_Si": 0.39, "share_of_its_oxygens_on_Hf": 0.74}, "Li": {"effective_coordination_number": 3.14, "oxygen_bond_angstrom": 1.998, "share_of_its_oxygens_on_Si": 0.0, "share_of_its_oxygens_on_Hf": 1.0}}, "Si_O_Si_bridges": 41, "oxygens_on_one_Si": 14, "O_O_bonds": 0}, "structure_from_the_learned_potentials": {"cell_angstrom": [10.5, 10.5, 28.0], "elements": "O Si O O Si O O O Si O O O Si Si O O Si O O Si Si Si O O O O O O O Si Si O O Si O Si Si O Si O O O O O O O Si O O Si O Si O Si O Si O O O Si O O O Si O O Si Si O O O O O O Hf O O Hf O Hf O Hf O O Hf O O O O O O Hf O O Hf Hf O O Hf O Hf O O O O O O Hf Hf Hf O Hf O Hf Hf O Hf O O O O Hf O O O Hf Hf O O Hf O O O Hf O O Hf O O O Hf O O O O O O Al O O Al Al O Al O Li Al O O O Li Al", "tags": "111010011110011110000000011011011100110100001000111110100110100100001011222122221211212122112121111122112111112221121122112212211222121112221221111111111111111111", "positions_angstrom": [[9.135, 6.26, 11.246], [10.208, 7.472, 11.186], [5.797, 5.919, 9.111], [5.727, 4.44, 7.226], [3.409, 6.76, 13.675], [9.86, 3.636, 5.826], [4.069, 10.345, 7.564], [7.349, 7.51, 9.857], [9.464, 9.129, 15.284], [6.826, 3.674, 9.454], [6.518, 7.287, 12.385], [3.89, 1.062, 5.222], [5.192, 7.603, 6.01], [5.942, 0.464, 11.001], [1.441, 4.252, 9.559], [3.154, 5.975, 9.129], [1.556, 5.848, 9.172], [2.062, 2.992, 5.574], [9.553, 6.292, 5.984], [6.739, 4.906, 8.383], [4.602, 10.347, 6.019], [10.162, 10.208, 6.452], [0.714, 2.523, 7.762], [4.682, 3.587, 5.138], [3.867, 2.398, 7.48], [8.854, 9.844, 16.638], [3.133, 1.824, 9.643], [0.279, 1.008, 5.654], [8.757, 1.939, 8.949], [8.427, 8.536, 9.286], [3.622, 2.554, 5.861], [0.204, 7.744, 12.692], [4.796, 0.266, 12.169], [6.234, 7.951, 10.932], [6.201, 0.14, 6.187], [4.479, 6.776, 8.854], [2.137, 4.414, 12.843], [0.655, 1.775, 10.153], [4.22, 1.172, 8.506], [3.968, 8.202, 13.149], [7.399, 4.626, 5.25], [4.439, 8.884, 5.312], [8.222, 4.952, 7.697], [5.248, 6.187, 5.215], [5.41, 0.791, 9.491], [1.017, 6.368, 7.691], [5.783, 4.693, 5.633], [9.318, 7.638, 8.319], [0.594, 5.013, 12.986], [1.942, 2.798, 10.204], [3.012, 5.741, 12.466], [4.438, 9.791, 13.436], [8.43, 8.888, 14.111], [8.778, 4.847, 6.15], [6.651, 9.534, 11.044], [7.301, 9.563, 6.689], [8.658, 9.953, 5.911], [3.391, 0.394, 19.207], [0.937, 6.863, 10.263], [10.303, 7.266, 7.075], [7.048, 1.64, 11.146], [10.142, 0.188, 8.006], [4.367, 7.405, 7.38], [7.859, 2.624, 10.116], [7.586, 9.566, 8.292], [0.325, 8.695, 6.421], [10.347, 1.604, 8.773], [0.586, 2.57, 6.146], [8.956, 3.396, 10.962], [6.732, 8.081, 6.287], [9.512, 8.819, 10.495], [4.778, 7.823, 10.139], [8.731, 9.539, 20.848], [5.231, 6.816, 21.047], [1.732, 8.291, 22.433], [3.886, 8.213, 16.208], [3.473, 1.895, 22.857], [10.478, 0.454, 21.327], [5.224, 4.287, 20.85], [10.478, 5.703, 21.334], [4.393, 5.902, 14.629], [5.233, 8.29, 22.437], [5.055, 5.798, 17.249], [10.1, 7.577, 15.634], [6.979, 0.452, 21.334], [8.84, 7.543, 18.125], [6.977, 1.892, 22.862], [6.77, 2.994, 18.752], [10.481, 9.586, 22.8], [1.729, 6.816, 21.045], [6.821, 4.724, 15.859], [8.724, 3.655, 18.738], [1.728, 1.567, 21.041], [10.473, 10.309, 19.052], [8.725, 3.039, 22.438], [1.867, 9.517, 18.752], [3.619, 8.359, 18.924], [1.949, 5.2, 17.263], [5.185, 9.782, 18.71], [8.572, 3.307, 13.747], [1.726, 3.038, 22.434], [6.984, 9.586, 22.81], [2.248, 3.228, 11.757], [0.089, 4.963, 15.625], [3.481, 7.146, 22.857], [6.74, 7.301, 15.421], [3.56, 5.602, 19.282], [5.114, 4.182, 18.731], [8.69, 9.476, 18.568], [3.304, 6.825, 17.682], [10.478, 1.891, 22.858], [3.479, 5.703, 21.332], [8.73, 6.817, 21.046], [2.113, 9.217, 15.328], [3.353, 1.753, 17.375], [8.728, 1.569, 21.044], [9.216, 4.65, 12.364], [8.735, 2.616, 16.905], [3.483, 9.588, 22.808], [10.482, 7.144, 22.861], [1.418, 7.846, 17.636], [0.003, 6.338, 17.338], [5.236, 9.537, 20.852], [5.229, 1.565, 21.048], [6.776, 5.589, 19.15], [8.732, 8.29, 22.434], [6.978, 5.702, 21.335], [0.113, 2.958, 18.846], [1.996, 7.126, 14.549], [3.478, 0.453, 21.331], [6.969, 4.334, 22.811], [1.735, 9.538, 20.847], [0.218, 5.499, 19.185], [5.225, 3.04, 22.436], [7.057, 0.049, 19.163], [6.232, 8.443, 17.591], [7.114, 6.482, 17.336], [8.72, 4.289, 20.853], [6.983, 7.142, 22.862], [1.726, 4.287, 20.851], [8.646, 4.046, 15.483], [10.471, 4.334, 22.807], [3.474, 4.338, 22.808], [8.776, 6.022, 13.972], [5.626, 9.706, 14.517], [3.102, 10.381, 14.166], [8.76, 5.196, 17.388], [5.079, 4.769, 15.722], [0.328, 9.916, 14.941], [3.195, 3.099, 18.871], [5.598, 8.586, 15.828], [1.644, 4.074, 15.833], [4.549, 3.352, 16.678], [7.564, 7.394, 13.804], [2.225, 10.423, 16.995], [6.799, 1.648, 17.386], [0.154, 6.634, 14.072], [5.089, 0.624, 17.265], [1.682, 2.507, 16.551], [2.498, 3.945, 14.34], [0.036, 1.774, 17.247], [1.559, 4.054, 19.028]]}, "structure_after_r2SCAN": {"cell_angstrom": [10.5, 10.5, 28.0], "elements": "O Si O O Si O O O Si O O O Si Si O O Si O O Si Si Si O O O O O O O Si Si O O Si O Si Si O Si O O O O O O O Si O O Si O Si O Si O Si O O O Si O O O Si O O Si Si O O O O O O Hf O O Hf O Hf O Hf O O Hf O O O O O O Hf O O Hf Hf O O Hf O Hf O O O O O O Hf Hf Hf O Hf O Hf Hf O Hf O O O O Hf O O O Hf Hf O O Hf O O O Hf O O Hf O O O Hf O O O O O O Al O O Al Al O Al O Li Al O O O Li Al", "tags": "111010011110011110000000011011011100110100001000111110100110100100001011222122221211212122112121111122112111112221121122112212211222121112221221111111111111111111", "positions_angstrom": [[9.16, 6.421, 11.145], [10.263, 7.608, 11.101], [5.848, 5.986, 9.084], [5.727, 4.44, 7.226], [3.303, 7.134, 13.56], [9.86, 3.636, 5.826], [4.069, 10.345, 7.564], [7.333, 7.64, 9.916], [9.386, 9.556, 15.065], [6.842, 3.721, 9.493], [6.423, 7.404, 12.377], [3.89, 1.062, 5.222], [5.192, 7.603, 6.01], [5.935, 0.626, 10.946], [1.401, 4.284, 9.532], [3.177, 5.938, 9.133], [1.57, 5.874, 9.157], [2.062, 2.992, 5.574], [9.553, 6.292, 5.984], [6.739, 4.906, 8.383], [4.602, 10.347, 6.019], [10.162, 10.208, 6.452], [0.714, 2.523, 7.762], [4.682, 3.587, 5.138], [3.867, 2.398, 7.48], [8.756, 10.3, 16.405], [3.148, 1.853, 9.663], [0.279, 1.008, 5.654], [8.772, 1.969, 8.97], [8.444, 8.57, 9.264], [3.622, 2.554, 5.861], [0.221, 7.928, 12.602], [4.688, 0.614, 12.008], [6.16, 8.065, 10.918], [6.201, 0.14, 6.187], [4.479, 6.776, 8.854], [2.122, 4.668, 12.754], [0.67, 1.811, 10.156], [4.22, 1.172, 8.506], [3.834, 8.584, 13.008], [7.399, 4.626, 5.25], [4.439, 8.884, 5.312], [8.222, 4.952, 7.697], [5.248, 6.187, 5.215], [5.501, 0.917, 9.405], [1.017, 6.368, 7.691], [5.783, 4.693, 5.633], [9.318, 7.638, 8.319], [0.549, 5.172, 12.889], [1.951, 2.853, 10.199], [2.922, 6.056, 12.392], [4.337, 10.166, 13.28], [8.38, 9.234, 13.882], [8.778, 4.847, 6.15], [6.497, 9.646, 11.105], [7.301, 9.563, 6.689], [8.658, 9.953, 5.911], [3.329, 0.99, 19.054], [0.994, 6.948, 10.225], [10.303, 7.266, 7.075], [7.11, 1.712, 11.159], [10.142, 0.188, 8.006], [4.367, 7.405, 7.38], [7.912, 2.695, 10.131], [7.586, 9.566, 8.292], [0.325, 8.695, 6.421], [10.347, 1.604, 8.773], [0.586, 2.57, 6.146], [9.008, 3.503, 10.957], [6.732, 8.081, 6.287], [9.553, 8.943, 10.415], [4.733, 7.858, 10.112], [8.677, 10.173, 20.703], [5.178, 7.451, 20.902], [1.679, 8.925, 22.288], [3.849, 8.721, 16.056], [3.42, 2.529, 22.712], [10.424, 1.088, 21.182], [5.171, 4.921, 20.706], [10.425, 6.337, 21.189], [4.337, 6.36, 14.526], [5.18, 8.924, 22.293], [5.018, 6.348, 17.132], [9.996, 8.023, 15.5], [6.926, 1.087, 21.189], [8.808, 8.122, 18.028], [6.924, 2.526, 22.717], [6.692, 3.581, 18.656], [10.428, 10.22, 22.655], [1.676, 7.45, 20.9], [6.786, 5.202, 15.792], [8.648, 4.249, 18.638], [1.674, 2.201, 20.896], [10.413, 10.912, 18.844], [8.672, 3.673, 22.293], [1.816, 10.095, 18.589], [3.565, 8.948, 18.756], [1.895, 5.726, 17.17], [5.144, 10.359, 18.544], [8.461, 3.631, 13.74], [1.672, 3.672, 22.29], [6.931, 10.22, 22.666], [2.298, 3.427, 11.723], [0.087, 5.489, 15.477], [3.427, 7.78, 22.712], [6.716, 7.764, 15.316], [3.512, 6.206, 19.15], [5.042, 4.751, 18.608], [8.637, 10.068, 18.359], [3.26, 7.388, 17.539], [10.424, 2.526, 22.713], [3.426, 6.337, 21.187], [8.677, 7.451, 20.901], [2.043, 9.67, 15.203], [3.296, 2.31, 17.265], [8.675, 2.204, 20.9], [9.176, 4.849, 12.282], [8.689, 3.146, 16.871], [3.43, 10.223, 22.664], [10.429, 7.778, 22.716], [1.376, 8.424, 17.459], [-0.032, 6.898, 17.213], [5.183, 10.171, 20.707], [5.176, 2.2, 20.903], [6.749, 6.169, 19.032], [8.679, 8.924, 22.29], [6.925, 6.336, 21.19], [0.047, 3.586, 18.786], [1.934, 7.494, 14.498], [3.425, 1.087, 21.186], [6.915, 4.969, 22.667], [1.682, 10.172, 20.703], [0.184, 6.134, 19.074], [5.172, 3.675, 22.292], [7.011, 0.636, 18.996], [6.18, 8.996, 17.438], [7.1, 7.036, 17.232], [8.666, 4.923, 20.709], [6.929, 7.777, 22.718], [1.672, 4.922, 20.706], [8.601, 4.534, 15.382], [10.417, 4.969, 22.663], [3.421, 4.972, 22.664], [8.741, 6.335, 13.893], [5.559, 10.106, 14.321], [3.033, 10.8, 14.024], [8.743, 5.752, 17.259], [5.058, 5.284, 15.628], [0.263, 10.328, 14.741], [3.147, 3.686, 18.768], [5.559, 9.049, 15.668], [1.622, 4.582, 15.736], [4.482, 3.898, 16.581], [7.531, 7.706, 13.695], [2.193, 10.954, 16.826], [6.747, 2.244, 17.261], [0.099, 6.916, 14.033], [5.035, 1.183, 17.105], [1.592, 3.052, 16.525], [2.504, 4.301, 14.282], [-0.027, 2.353, 17.266], [1.517, 4.655, 18.895]]}, "run_times": ["melt and quench of 2 cells with the learned potential PET-MAD, 64 runs (162 atoms): 2,732 to 5,122 s each on 4 vCPUs (AMD EPYC, Intel Xeon).", "r²SCAN relaxation, 128 runs (162 atoms): 128 to 1,038 s each on 16 vCPUs (AMD EPYC, Intel Xeon).", "HSE06 single point, 4 runs (162 atoms): 562 to 957 s each on 16 vCPUs (AMD EPYC, Intel Xeon)."]}